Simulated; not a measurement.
{"formula": "LaZr8", "space_group": "I4/mmm", "property": "electric field gradients and quadrupole couplings", "method": {"name": "r²SCAN", "program": "dft", "known_error": "In our tests on 74 crystals, 83 quadrupole couplings of various elements lay typically 10% from the measured ones, and within 25% four times in five, though small ones can be far off."}, "notes": ["The gradients are for atoms at rest. Vzz is the tensor's principal value of largest size. A coupling is the size of eQVzz/h, for the isotope's tabulated quadrupole moment Q (Stone, IAEA, INDC(NDS)-0833, 2021). A site's number counts its element's sites in the structure's order."], "caution": "Some of these results are doubtful; see the notes after them.", "values": {"sites": {"La": {"Vzz_1e21_V_per_m2": -2.55, "asymmetry": 0.0, "Vzz_axis": "along c", "isotope": "139La", "quadrupole_coupling_size_MHz": 12.7, "highest_NQR_line_MHz": 2.72}, "Zr1": {"Vzz_1e21_V_per_m2": -6.19, "asymmetry": 0.25, "isotope": "91Zr", "quadrupole_coupling_size_MHz": 26.3, "highest_NQR_line_MHz": 7.8}, "Zr2": {"Vzz_1e21_V_per_m2": 3.8, "asymmetry": 0.07, "isotope": "91Zr", "quadrupole_coupling_size_MHz": 16.2, "highest_NQR_line_MHz": 4.84}}}, "structure": {"cell": {"a": 9.849, "c": 4.515}, "sites": [["La", "2a", 0, 0, 0], ["Zr", "8h", 0.327, 0.327, 0], ["Zr", "8i", 0.3378, 0, 0]], "relaxed_in": "r²SCAN", "starting_structure": "a calculated one from the Alexandria database"}, "ground_state": {"method": "r²SCAN", "program": "dft", "energy_above_hull_meV_per_atom": 124, "magnetic_order": "none"}, "notes_on_the_results": {"notes": ["At Zr1 and Zr2, a coarser mesh of k-points may change the gradient by up to a quarter, or by 0.04 × 10²¹ V/m² where it is small."]}, "run_times": {"this_property": ["r²SCAN single point with electric field gradients, 2 runs (9 atoms): 11 s (1,029 k-points) and 17 s (2,187 k-points) on 16 vCPUs (AMD EPYC)."]}}